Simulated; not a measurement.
{"formula": "PaHSeCl", "space_group": "R3m", "property": "relaxed structure and formation energy", "method": {"name": "r²SCAN+rVV10", "program": "dft", "known_error": "On compounds of Pa to Cm in our tests, with or without rVV10, it missed over 50 measured formation enthalpies by 0.07 to 0.08 eV per atom and 147 volumes by 2.2% on average. Its competing phases and elements may have used any of our builds. Put on one zero, their energies agreed within 0.13 meV per atom in nine of ten, but about one magnetic run in fifty ended in another state."}, "notes": ["The hull is built from a list of measured and predicted phases of these elements, in the same method. Most of those were relaxed by a learned potential and then loosely by DFT, which in a few left the potential's cell as it was.", "In our tests the cohesive energies of Th to Cm missed by up to 1 eV per atom.", "The formation energy leaves out zero-point energy, which matters with so much hydrogen.", "Our list of phases has no other structure of this formula, so none was compared.", "Few compounds of Pa have been made, so a missing competing phase is likelier than usual.", "A partly filled 5f shell has several states in r²SCAN, and a calculation can end in one that is up to 0.1 eV per atom above the lowest, with another gap and another ranking of the magnetic orders.", "The moments on protactinium are the spins alone, without the orbital moment, which opposes the spin and is usually as large or larger. The real moments on protactinium, and their order, may be quite different, or they may vanish.", "Protactinium has no stable isotope, so this crystal is radioactive.", "r²SCAN puts the filled 5f levels of protactinium too high and the empty ones too low, which can close a gap, and then makes its magnetic order unreliable.", "r²SCAN+rVV10 can give a metal moments that are too large, or that the real one lacks, and can choose the wrong order."], "caution": "Some of these results are doubtful; see the notes after them.", "structure": {"cell": {"a": 3.89, "c": 19.653}, "sites": [["Pa", "3a", 0, 0, 0], ["H", "3a", 0, 0, 0.3282], ["Se", "3a", 0, 0, 0.7559], ["Cl", "3a", 0, 0, 0.5746]], "relaxed_in": "r²SCAN+rVV10", "before_relaxation": {"source": "a calculated one from the Alexandria database", "space_group": "R3m", "cell": {"a": 3.906, "c": 21.204}, "sites": [["Pa", "3a", 0, 0, 0], ["H", "3a", 0, 0, 0.3292], ["Se", "3a", 0, 0, 0.7493], ["Cl", "3a", 0, 0, 0.5812]]}}, "values": {"formation_energy_eV_per_atom": -1.493, "energy_above_hull_meV_per_atom": 26, "cohesive_energy_eV_per_atom": 4.8, "band_gap_eV": 0.0, "states_at_fermi_level_per_eV_per_atom": null, "unenhanced_sommerfeld_coefficient_mJ_per_K2_per_mol_of_atoms": null, "density_g_per_cm3": 6.7, "volume_Å3_per_atom": 21.46, "magnetic_order": "ferromagnetic", "kind_of_order_is_decided_in_this_method": false, "net_moment_μB_per_formula_unit": 1.0, "formation_energy_with_spin_orbit_eV_per_atom": -1.495, "band_gap_with_spin_orbit_eV": 0.0, "states_at_fermi_level_with_spin_orbit_per_eV_per_atom": null, "dimensions_of_bonding": 2, "is_polar": true, "nearest_neighbours_Å": {"Pa–H": 2.25, "H–Cl": 2.82, "Pa–Se": 2.85}, "neighbours": {"Pa": "3 H at 2.25 Å, 3 Se at 2.85 Å and 3 Cl at 2.88 Å", "H": "3 Pa at 2.25 Å", "Se": "3 Pa at 2.85 Å", "Cl": "3 H at 2.82 Å and 3 Pa at 2.88 Å"}, "shortest_distances_of_other_pairs_Å": {"Pa–Pa": 3.89}, "lowest_mixture_of_other_formulas": [{"formula": "PaH2Se", "space_group": "Pmmn", "share_of_atoms": 0.375, "formation_energy_eV_per_atom": -0.967, "structure_is_by_analogy": true}, {"formula": "PaCl4", "space_group": "I4_1/amd", "share_of_atoms": 0.312, "formation_energy_eV_per_atom": -2.295, "structure_is_from": "the Materials Project"}, {"formula": "Pa2HSe3", "space_group": "Pnma", "share_of_atoms": 0.188, "formation_energy_eV_per_atom": -1.473, "structure_is_from": "Alexandria"}, {"formula": "PaHSe2", "space_group": "R3m", "share_of_atoms": 0.125, "formation_energy_eV_per_atom": -1.3, "structure_is_from": "Alexandria"}], "energy_above_that_mixture_meV_per_atom": 26}, "notes_on_the_results": {"notes": ["DFT reaches this structure both by itself and after a learned potential has taken the relaxation's first steps. No distortion of lower symmetry was looked for, except any that an order of spins or orbitals brings, so the crystal may be unstable against one.", "The values with spin–orbit coupling rest on a further run, with no atom moved and the spins started along c. All the others leave it out. With Pa to Cm we haven't tested the coupling's effect on the formation energy against measurement, and it can differ much between functionals and between programs. The states vary steeply with energy near the Fermi level, so their average can be far from the density at that level itself.", "Through its 3 H, 3 Se and 3 Cl, Pa shares faces with 6 Pa.", "The strongest bonds, judged by their lengths, form layers, and the shortest contact between those is Se–Cl at 3.74 Å.", "The formation energy is relative to tetragonal Pa, H₂ molecules, trigonal Se and Cl₂ molecules.", "The magnetic order is undecided, since the lowest states are too close to rank with confidence.", "No value is given for the states at the Fermi level or the Sommerfeld coefficient, since the states vary too steeply with energy there for an average to describe them."]}, "run_times": {"relaxation_and_ground_state": ["The learned potential PET-MAD, first guess at the structure, which DFT may not use (4 atoms): 11 s on 4 vCPUs (Intel Xeon).", "r²SCAN+rVV10 single point, 14 runs: from 8 s (4 atoms, 108 k-points, spin-polarised) to 65 s (8 atoms, 128 k-points, spin-polarised, light settings) on 4 vCPUs (Intel Xeon), summing to 5.8 min.", "r²SCAN+rVV10 single point, 8 runs (spin-polarised, light settings): from 6 s (4 atoms, 1,600 k-points) to 81 s (16 atoms, 400 k-points) on 16 vCPUs, summing to 2.7 min.", "r²SCAN+rVV10 relaxation, 6 runs (spin-polarised): from 15 s (8 atoms, 256 k-points, 4 steps) to 62 s (4 atoms, 3,136 k-points, 4 steps) on 16 vCPUs (Intel Xeon), summing to 3.5 min.", "r²SCAN+rVV10 relaxation, 2 runs (4 atoms, 196 k-points, spin-polarised): 11 s (2 steps) and 35 s (6 steps) on 4 vCPUs (Intel Xeon).", "r²SCAN+rVV10 single point with band energies, 3 runs (4 atoms, 3,136 k-points, spin-polarised): from 23 s (bands at 19 k-points) to 36 s (bands at 266 k-points) on 16 vCPUs (Intel Xeon), summing to 90 s.", "r²SCAN+rVV10 single point with density of states (4 atoms, 1,728 k-points, spin-polarised): 23 s on 16 vCPUs (Intel Xeon).", "r²SCAN+rVV10+SOC single point with density of states (4 atoms, 1,728 k-points): 42 s on 16 vCPUs (Intel Xeon).", "Together these used 2.8 vCPU-hours."]}}